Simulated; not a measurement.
{"material": "amorphous SiO₂/largely crystalline HfO₂ with an oxide layer of 75% Dy and 25% Ba", "family": "dipole layers between amorphous silica and largely crystalline hafnia", "design": {"dopant": "Dy", "codopant": "Ba", "share": 25}, "added_cations_1e14_per_cm2": {"Ba": 1.81, "Dy": 5.44}, "method": "Learned potentials made this structure. NEP89 quenched the two films, and PET-MAD relaxed them, and then, with every mass set to 25 u, melted the middle of the stack at 5000 K, held it at 3200 K for 4.5 ps, cooled it to 1400 K in 9 ps and then to 100 K, and relaxed it. r²SCAN in our DFT code at 500 eV (PAW, Γ point, dipole correction) then relaxed it for up to 12 steps, towards 0.12 eV/Å. Atoms tagged 0 stayed where the potentials put them, and those tagged 2 moved as one body. The undoped stacks' and crystalline oxides' values were calculated beforehand in our DFT code, with the same PAW files. A threshold shift is the vacuum step of a blank, which is the same stack with a layer of HfO₂, less this stack's. The learned potential is poor for open 4f shells, so it melted Y in place of Dy, and only the DFT relaxation tells the two apart. There Dy is trivalent, with its 4f electrons held in the core, so their levels are left out of the gap.", "check_against_measurements": "This method missed its check: for six elements, differences between mean shifts were 0.32 V off, where 0.25 was allowed and predicting no change gives 0.44. That supports a large change's direction, and not its size. The other quantities are unchecked. No measured shift was compared for Ba. Measured with Dy alone, in other stacks: about −0.25 V from a 1 nm cap, of which an unknown share reached the interface (Van Elshocht et al., Journal of Vacuum Science and Technology B 27, 209, 2009).", "limits": "There is no silicon channel, gate metal or fixed charge, and the layer was put at the interface by hand. The potentials have no explicit long-range electrostatics. PET-MAD's energies favour large dipoles more than r²SCAN's do, so it probably exaggerates differences between layers. The slab's free faces can set its gap. The melt's height is fixed by an assumed volume for each oxide, which the added thickness mostly repeats.", "note": "This is one small glass. Its step scatters from glass to glass by 0.6 to 1.2 V, depending on the layer, so only the mean of many is a prediction. A state's shares are as our DFT code divides it among the atoms, and another division would give other shares.", "caution": "Some of these results are doubtful; see the notes after them.", "zero_of_the_shifts": "The blank only adds HfO₂ to HfO₂, which should shift nothing, yet its vacuum step lies 0.26 ± 0.05 V from that of the stack with no layer, for an unknown cause. So the zero of these shifts is unsure by about that much, and those from the blank were mostly more negative than the measured ones.", "threshold_shift_of_all_cells_V": {"mean": -0.667, "standard_error": 0.075, "cells": 128, "mean_from_the_stack_with_no_layer": -0.402}, "r2SCAN": {"vacuum_step_hafnia_less_silica_eV": -0.8, "slab_gap_eV": 4.369, "highest_filled_state_shares": {"O": 0.94, "Si": 0.01, "Hf": 0.01, "Dy": 0.04, "Ba": 0.01}, "lowest_empty_state_shares": {"O": 0.62, "Si": 0.1, "Hf": 0.08, "Dy": 0.17, "Ba": 0.03}, "threshold_shift_V": -0.622, "largest_force_left_eV_per_angstrom": 0.206, "dopants": {"Ba": {"effective_coordination_number": 5.44, "oxygen_bond_angstrom": 2.76, "share_of_its_oxygens_on_Si": 0.67, "share_of_its_oxygens_on_Hf": 0.27}, "Dy": {"effective_coordination_number": 4.8, "oxygen_bond_angstrom": 2.21, "share_of_its_oxygens_on_Si": 0.3, "share_of_its_oxygens_on_Hf": 0.7}}, "Si_O_Si_bridges": 44, "oxygens_on_one_Si": 8, "O_O_bonds": 0}, "structure_from_the_learned_potentials": {"cell_angstrom": [10.5, 10.5, 30.0], "elements": "O O Si O O O O O O Si Si O Si Si Si O O O Si O O O Si O O O Si Si O O Si O O O Si O Si O O Si O O O O O Si O Si O Si Si O O Si Si Si O O O O O Si O O O O Si Si O O O O Hf Hf O Hf O O Hf O Hf O O Hf Hf O Hf O Hf O O O O O O Hf O O O O O Hf O Hf O O Hf Hf O O Hf O O O O O O O O O Hf O O O O Hf O O Hf Hf Hf O O Hf O Hf Hf O O O O O Hf O Dy Dy Dy O O Dy O Dy Ba O O Ba O O Dy O O O O", "tags": "1000010001111101010001000001111010010001110111011001110010010001001010101112121211112221212222111111221111212121222121221211221211112222222211221111111111111111111", "positions_angstrom": [[5.462, 5.884, 11.891], [2.27, 1.735, 8.686], [4.449, 5.534, 6.488], [8.019, 7.15, 5.495], [8.524, 3.012, 6.72], [0.346, 4.651, 10.811], [5.318, 6.712, 5.747], [0.569, 9.319, 8.936], [6.514, 10.289, 7.986], [2.937, 0.792, 9.875], [3.928, 8.361, 13.761], [5.997, 8.589, 10.17], [2.554, 0.319, 12.845], [4.213, 4.912, 11.436], [6.81, 8.898, 8.803], [2.06, 0.505, 11.256], [5.598, 1.404, 6.123], [8.359, 9.046, 9.443], [6.651, 0.181, 6.388], [6.735, 7.722, 7.693], [9.37, 0.597, 8.139], [5.158, 4.111, 10.384], [8.494, 4.187, 7.832], [1.124, 5.967, 8.611], [9.398, 8.479, 7.186], [2.342, 7.92, 7.464], [1.857, 1.486, 7.098], [9.374, 4.104, 10.447], [4.255, 1.526, 10.506], [2.845, 6.533, 16.722], [7.681, 2.998, 12.659], [7.057, 4.287, 8.533], [3.934, 3.6, 12.388], [2.818, 5.676, 6.394], [5.484, 4.293, 8.878], [1.487, 0.912, 13.859], [4.62, 2.615, 6.62], [8.17, 0.663, 5.951], [8.886, 5.684, 7.416], [6.457, 8.585, 11.758], [2.673, 9.188, 13.074], [7.487, 7.305, 12.092], [1.88, 10.378, 6.866], [5.133, 8.469, 12.673], [8.799, 2.93, 11.451], [1.291, 5.925, 10.299], [4.791, 5.529, 8.083], [3.698, 5.846, 15.486], [7.337, 9.843, 12.184], [1.972, 9.331, 8.099], [1.638, 6.504, 7.144], [8.178, 5.272, 10.677], [1.445, 0.556, 19.009], [7.122, 5.737, 11.867], [9.27, 1.555, 6.816], [6.573, 7.714, 6.073], [3.573, 6.793, 14.136], [0.367, 1.914, 6.539], [4.869, 4.063, 5.888], [6.257, 2.274, 12.206], [4.868, 2.918, 8.222], [9.285, 6.987, 6.534], [3.149, 9.836, 9.091], [7.433, 4.604, 13.019], [9.59, 3.572, 8.86], [6.321, 9.27, 5.601], [4.645, 2.162, 11.968], [9.541, 9.507, 8.442], [2.879, 5.538, 10.789], [3.066, 2.214, 6.301], [0.796, 7.235, 11.005], [0.346, 6.641, 6.143], [4.84, 4.451, 20.357], [8.427, 4.353, 20.34], [10.063, 0.508, 20.753], [3.139, 0.768, 22.967], [6.658, 0.531, 20.806], [8.388, 9.86, 22.489], [4.911, 9.701, 20.389], [6.637, 7.455, 24.502], [10.149, 1.705, 19.004], [0.2, 3.669, 15.932], [10.216, 3.205, 20.507], [6.716, 1.894, 18.927], [10.138, 6.016, 22.979], [3.134, 4.641, 24.452], [8.392, 3.351, 24.075], [6.643, 8.47, 20.63], [4.89, 8.602, 24.073], [5.089, 8.457, 18.543], [1.39, 7.132, 22.686], [4.887, 1.886, 22.682], [4.889, 7.134, 22.684], [3.136, 9.892, 24.435], [4.339, 9.133, 15.091], [8.365, 9.643, 20.386], [5.189, 5.313, 15.798], [1.197, 8.269, 18.724], [6.5, 2.338, 16.957], [10.04, 8.464, 20.578], [10.137, 7.454, 24.501], [3.139, 6.015, 22.979], [6.619, 3.286, 20.402], [1.402, 4.331, 20.409], [4.927, 0.612, 18.877], [3.071, 3.202, 20.582], [6.638, 6.018, 22.976], [3.105, 1.771, 19.118], [10.142, 2.201, 24.495], [8.513, 3.02, 18.694], [8.389, 8.605, 24.074], [5.059, 5.818, 18.869], [8.394, 4.61, 22.496], [1.393, 1.885, 22.677], [1.384, 9.857, 22.488], [8.313, 0.465, 18.803], [6.641, 9.897, 24.445], [3.248, 0.569, 20.833], [4.894, 9.858, 22.489], [10.143, 4.644, 24.453], [1.342, 9.546, 20.346], [3.138, 2.198, 24.502], [6.644, 5.774, 20.873], [1.364, 5.649, 18.89], [4.884, 4.608, 22.496], [4.888, 3.351, 24.077], [10.106, 5.752, 20.768], [6.639, 4.644, 24.447], [6.652, 7.033, 19.233], [1.23, 5.02, 16.927], [10.106, 6.986, 19.028], [9.059, 9.71, 14.682], [8.387, 7.134, 22.684], [10.14, 0.766, 22.969], [6.638, 2.204, 24.498], [1.389, 8.601, 24.073], [6.638, 0.769, 22.97], [3.141, 7.452, 24.505], [10.138, 9.895, 24.444], [8.39, 1.885, 22.682], [3.175, 8.598, 20.483], [3.161, 5.73, 20.818], [1.391, 3.35, 24.075], [1.389, 4.606, 22.494], [1.261, 1.792, 15.835], [8.876, 9.729, 16.829], [4.86, 10.011, 16.913], [8.248, 5.734, 18.858], [8.104, 2.264, 14.007], [7.306, 0.206, 14.175], [10.229, 6.292, 17.018], [3.173, 7.085, 18.917], [8.254, 4.203, 16.151], [4.036, 1.058, 13.025], [3.307, 1.466, 16.858], [10.1, 8.99, 12.206], [10.187, 0.986, 17.041], [4.663, 3.176, 18.687], [4.643, 3.281, 16.538], [8.378, 8.271, 18.593], [6.847, 10.138, 16.26], [2.805, 4.408, 15.538], [1.433, 3.108, 18.424]]}, "structure_after_r2SCAN": {"cell_angstrom": [10.5, 10.5, 30.0], "elements": "O O Si O O O O O O Si Si O Si Si Si O O O Si O O O Si O O O Si Si O O Si O O O Si O Si O O Si O O O O O Si O Si O Si Si O O Si Si Si O O O O O Si O O O O Si Si O O O O Hf Hf O Hf O O Hf O Hf O O Hf Hf O Hf O Hf O O O O O O Hf O O O O O Hf O Hf O O Hf Hf O O Hf O O O O O O O O O Hf O O O O Hf O O Hf Hf Hf O O Hf O Hf Hf O O O O O Hf O Dy Dy Dy O O Dy O Dy Ba O O Ba O O Dy O O O O", "tags": "1000010001111101010001000001111010010001110111011001110010010001001010101112121211112221212222111111221111212121222121221211221211112222222211221111111111111111111", "positions_angstrom": [[5.441, 5.978, 11.748], [2.27, 1.735, 8.686], [4.449, 5.534, 6.488], [8.019, 7.15, 5.495], [8.524, 3.012, 6.72], [0.34, 4.689, 10.81], [5.318, 6.712, 5.747], [0.569, 9.319, 8.936], [6.514, 10.289, 7.986], [2.963, 0.806, 9.844], [3.817, 8.391, 13.613], [5.97, 8.595, 10.148], [2.513, 0.376, 12.745], [4.231, 4.924, 11.396], [6.81, 8.898, 8.803], [2.03, 0.613, 11.172], [5.598, 1.404, 6.123], [8.358, 9.04, 9.432], [6.651, 0.181, 6.388], [6.735, 7.722, 7.693], [9.37, 0.597, 8.139], [5.202, 4.07, 10.391], [8.494, 4.187, 7.832], [1.124, 5.967, 8.611], [9.398, 8.479, 7.186], [2.342, 7.92, 7.464], [1.857, 1.486, 7.098], [9.374, 4.161, 10.422], [4.296, 1.513, 10.482], [2.588, 6.604, 16.29], [7.667, 3.084, 12.61], [7.057, 4.287, 8.533], [3.982, 3.628, 12.387], [2.818, 5.676, 6.394], [5.484, 4.293, 8.878], [1.405, 0.954, 13.699], [4.62, 2.615, 6.62], [8.17, 0.663, 5.951], [8.886, 5.684, 7.416], [6.448, 8.651, 11.732], [2.632, 9.242, 12.84], [7.469, 7.368, 12.068], [1.88, 10.378, 6.866], [5.153, 8.581, 12.688], [8.761, 2.998, 11.398], [1.325, 5.922, 10.284], [4.791, 5.529, 8.083], [3.47, 5.854, 15.121], [7.346, 9.92, 12.054], [1.972, 9.331, 8.099], [1.638, 6.504, 7.144], [8.196, 5.355, 10.62], [1.113, 0.841, 18.574], [7.1, 5.82, 11.772], [9.27, 1.555, 6.816], [6.573, 7.714, 6.073], [3.423, 6.795, 13.763], [0.367, 1.914, 6.539], [4.869, 4.063, 5.888], [6.265, 2.269, 12.223], [4.868, 2.918, 8.222], [9.285, 6.987, 6.534], [3.149, 9.836, 9.091], [7.349, 4.68, 12.928], [9.59, 3.572, 8.86], [6.321, 9.27, 5.601], [4.658, 2.176, 11.937], [9.541, 9.507, 8.442], [2.896, 5.466, 10.703], [3.066, 2.214, 6.301], [0.913, 7.257, 10.979], [0.346, 6.641, 6.143], [4.562, 4.654, 19.881], [8.099, 4.546, 19.889], [9.755, 0.723, 20.311], [2.843, 0.991, 22.502], [6.367, 0.746, 20.316], [8.093, 10.082, 22.024], [4.591, 9.87, 19.951], [6.342, 7.677, 24.037], [9.776, 1.894, 18.555], [-0.139, 3.972, 15.469], [9.915, 3.439, 19.968], [6.381, 2.009, 18.566], [9.842, 6.238, 22.514], [2.839, 4.864, 23.987], [8.096, 3.574, 23.61], [6.349, 8.672, 20.23], [4.594, 8.825, 23.608], [4.858, 8.663, 18.137], [1.094, 7.354, 22.221], [4.591, 2.109, 22.217], [4.593, 7.356, 22.219], [2.841, 10.115, 23.97], [4.015, 9.062, 15.032], [8.092, 9.807, 19.958], [4.962, 5.328, 15.438], [0.823, 8.566, 18.213], [6.044, 1.871, 16.456], [9.794, 8.671, 20.188], [9.841, 7.676, 24.036], [2.843, 6.238, 22.514], [6.315, 3.475, 20.013], [1.126, 4.563, 19.948], [4.585, 0.763, 18.469], [2.803, 3.434, 20.032], [6.342, 6.241, 22.511], [2.817, 1.963, 18.611], [9.847, 2.424, 24.03], [8.098, 3.184, 18.219], [8.093, 8.828, 23.608], [4.764, 6.035, 18.427], [8.098, 4.833, 22.031], [1.097, 2.108, 22.212], [1.088, 10.08, 22.023], [8.057, 0.598, 18.358], [6.345, 10.12, 23.98], [2.916, 0.772, 20.371], [4.598, 10.081, 22.024], [9.848, 4.866, 23.988], [1.05, 9.8, 19.889], [2.843, 2.421, 24.037], [6.359, 5.977, 20.414], [1.077, 5.923, 18.476], [4.588, 4.83, 22.031], [4.592, 3.574, 23.612], [9.8, 5.952, 20.332], [6.343, 4.867, 23.982], [6.365, 7.249, 18.809], [0.952, 5.206, 16.518], [9.829, 7.183, 18.642], [9.242, 9.856, 14.382], [8.091, 7.357, 22.219], [9.845, 0.989, 22.504], [6.343, 2.427, 24.033], [1.093, 8.824, 23.608], [6.343, 0.991, 22.505], [2.845, 7.674, 24.04], [9.842, 10.118, 23.979], [8.094, 2.108, 22.217], [2.851, 8.806, 19.995], [2.87, 5.951, 20.348], [1.096, 3.573, 23.61], [1.093, 4.829, 22.028], [0.97, 2.099, 15.489], [8.975, 9.711, 16.498], [4.955, 10.236, 16.492], [7.942, 5.897, 18.395], [8.152, 2.423, 13.961], [7.451, 0.334, 13.996], [9.936, 6.522, 16.619], [2.895, 7.31, 18.427], [7.985, 4.577, 15.857], [3.995, 1.104, 12.993], [2.974, 1.678, 16.484], [10.192, 9.06, 12.085], [9.892, 1.211, 16.62], [4.531, 3.337, 18.182], [4.431, 3.239, 16.017], [8.113, 8.422, 18.256], [6.923, 9.811, 15.821], [2.553, 4.447, 15.16], [1.162, 3.408, 17.869]]}, "notes_on_the_results": {"known_limit": "Where our DFT code holds a lanthanide's 4f shell in the core, it uses pslibrary's PAW files with an added f projector. That projector was set by agreement with VASP, so a repeat in VASP isn't wholly independent. "}, "run_times": ["melt and quench of 2 cells with the learned potential PET-MAD, 64 runs (163 atoms): 2,041 to 4,757 s each on 4 vCPUs (AMD EPYC, Intel Xeon).", "r²SCAN relaxation in our DFT code, 128 runs (163 atoms): 119 to 1,450 s each on 16 vCPUs (AMD EPYC, Intel Xeon).", "HSE06 single point in our DFT code, 4 runs (163 atoms): 458 to 1,595 s each on 16 vCPUs (AMD EPYC, Intel Xeon)."]}